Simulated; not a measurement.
{"formula": "Hf2NbSi2", "space_group": "P4/mbm", "property": "surface energy and work function", "of": {"face": "(1 0 0)", "terminations": ["Nb, with Si at 0.85 Å beneath it as cut", "Si, with Hf at 0.35 Å beneath it as cut"]}, "method": {"name": "r²SCAN on a slab", "program": "dft", "known_error": "In our r²SCAN tests, work functions were 0.2 eV too low on average and up to 0.7 (37 faces of 16 crystals), and five elements' mean surface energies within 21% of measurement; compounds' are untested."}, "notes": ["The surface stress is rough: in our test on one face of a metal, it went from 0.8 to 1.9 N/m with the mesh and the thickness.", "The slab's two sides differ, so its energy and stress are their means, and any pair of numbers is in the order of the terminations.", "The slab is bare and stoichiometric. A learned potential (PET-OMat) chose its cut and starting positions, from which r²SCAN relaxed it, with its middle held. A reconstruction may have been missed, and no other thickness was tried.", "The values leave out spin–orbit coupling."], "values": {"mean_surface_energy_J_per_m2": 2.58, "work_function_eV": [3.66, 4.22], "mean_tensile_surface_stress_averaged_over_directions_N_per_m": 1.8, "outer_atoms_move_out_from_slab_middle_A": [{"Nb": -0.19}, {"Si": 0.02}]}, "structure": {"cell": {"a": 6.818, "c": 3.707}, "sites": [["Hf", "4g", 0.1755, 0.6755, 0], ["Nb", "2b", 0, 0, 0.5], ["Si", "4h", 0.3752, 0.8752, 0.5]], "relaxed_in": "r²SCAN", "starting_structure": "a calculated one from the Open Quantum Materials Database", "slab": {"atoms": 20, "thickness_A": 13.6, "surface_cell": {"a": 3.71, "b": 6.82, "gamma": 90.0}}}, "ground_state": {"method": "r²SCAN", "program": "dft", "energy_above_hull_meV_per_atom": 0, "magnetic_order": "none"}, "notes_on_the_results": {"notes": ["The cut breaks 15.8 Hf–Nb (3.12 Å), 15.8 Hf–Si (2.78 Å), 11.9 Hf–Hf (3.38 to 3.56 Å), 7.9 Nb–Si (2.70 Å) and 4.0 Si–Si (2.41 Å) bonds per nm², for the two new faces together.", "Another cut of this face gives 2.56 J/m²."]}, "run_times": {"this_property": ["The learned potential PET-OMat, first guess at the structure, which DFT may not use (10 atoms): 7 s on 4 vCPUs (Intel Xeon).", "The learned potential PET-OMat, screening and relaxations of candidate slabs, 4 runs (at most 112 atoms): from 44 s (1 face) to 1.8 min (11 faces) on 16 vCPUs, summing to 4.3 min.", "r²SCAN relaxation in a fixed cell, 5 runs (cell with vacuum): from 49 s (20 atoms, 60 k-points, 5 steps) to 2.8 min (50 atoms, 24 k-points, 6 steps) on 16 vCPUs (Intel Xeon), summing to 8.4 min.", "r²SCAN single point, 9 runs: from 12 s (10 atoms, 1,200 k-points) to 3.7 min (50 atoms, 48 k-points, cell with vacuum) on 16 vCPUs, summing to 15 min.", "r²SCAN single point (10 atoms, 1,248 k-points): 2.5 min on 4 vCPUs (Intel Xeon Platinum 8223CL).", "Together these used 7.4 vCPU-hours.", "These runs were for 5 cuts of its faces together."]}}